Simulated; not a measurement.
{"formula": "NaLi2NpBr8", "space_group": "P-1", "property": "effective masses", "method": {"name": "r²SCAN+rVV10 without spin–orbit coupling or phonons, as the bare bands' conductivity masses, averaged over each edge's carriers at 300 K", "program": "The DFT code and BoltzTraP2 26.3.1"}, "notes": ["A carrier's mass is the harmonic mean over directions.", "The distance to the next band is the least at one k-point, among the states within 0.1 eV of the edge.", "The moments are held in their order, which a real crystal may have lost at 300 K. Another order, even of nearly the same energy, can halve or double a heavy mass.", "Values are capped at 50 mₑ. A heavier mass is only rough, and the interpolation's noise can make it far too light.", "In reality an actinide's 5f bands are much changed by spin–orbit coupling and by correlation, which are left out, so the figures for any edge that is made of them are only a rough guide.", "The remaining notes are on the crystal's structure and ground state.", "A partly filled 5f shell has several states in r²SCAN, and a calculation can end in one that is up to 0.1 eV per atom above the lowest, with another gap and another ranking of the magnetic orders.", "The ground state's moments on neptunium are the spins alone, without the orbital moments that spin–orbit coupling brings. The real moments on neptunium, and their order, may be quite different, or they may vanish.", "r²SCAN puts the filled 5f levels of neptunium too high and the empty ones too low, so the real gap may be much wider than r²SCAN's, as it was by 1.5 to 2 eV in our tests of three dioxides.", "r²SCAN+rVV10 can choose the wrong magnetic order, or give one to a crystal that really has none."], "caution": "Some of these results are doubtful; see the notes after them.", "values": {"electron_mass_mₑ": 30, "electron_masses_by_direction_mₑ": {"along a": 13, "at 9° from the normal to the ac plane": "over 50", "at 9° from c": "over 50"}, "electron_density_of_states_mass_mₑ": 13, "effective_density_of_conduction_states_at_300_K_per_cm3": 1.2e+21, "distance_to_the_next_conduction_band_of_its_spin_eV": 0.01, "hole_mass_mₑ": 6.1, "hole_masses_by_direction_mₑ": {"at 11° from b": 2.8, "at 7° from the normal to the ab plane": 13, "at 14° from the normal to the bc plane": 20}, "hole_density_of_states_mass_mₑ": 6.5, "effective_density_of_valence_states_at_300_K_per_cm3": 4.1e+20, "distance_to_the_next_valence_band_of_its_spin_eV": 0.0}, "structure": {"cell": {"a": 6.664, "b": 6.766, "c": 8.528, "alpha": 72.92, "beta": 90.77, "gamma": 77.89}, "sites": [["Na", "1a", 0, 0, 0], ["Li", "2i", 0.4507, 0.3511, 0.1591], ["Np", "1b", 0, 0, 0.5], ["Br", "2i", 0.0849, 0.2676, 0.2095], ["Br", "2i", 0.1338, 0.2253, 0.6693], ["Br", "2i", 0.3771, 0.7508, 0.5394], ["Br", "2i", 0.401, 0.7388, 0.0783]], "relaxed_in": "r²SCAN+rVV10", "starting_structure": "a calculated one from the Alexandria database"}, "ground_state": {"method": "r²SCAN+rVV10", "program": "dft", "energy_above_hull_meV_per_atom": 92, "magnetic_order": "antiferromagnetic", "kind_of_order_is_decided_in_this_method": false}, "notes_on_the_results": {"notes": ["Electrons: 12.6 mₑ along a, 86 at 9° from the normal to the ac plane and 110 at 9° from c, with a harmonic mean of 30.0. Their density-of-states mass, with all bands and valleys, is 13.3 mₑ. At the edge's own wavevector, the next band of its spin lies 0.07 eV higher. Among the states within 0.1 eV of the edge, that vertical distance falls to about 0.01 eV.", "The gap of these bands, 0.66 eV, is well under HSE06's, 1.16, so their edges may be other states than the real ones, or have other shapes.", "The magnetic cell is twice as large as the crystal's primitive cell. That folds the bands, so the next band can be the same one, brought from another wavevector.", "A check of the slopes at some points suggests that the interpolation makes the holes about 8% too heavy.", "The remaining notes are on the crystal's structure and ground state.", "The magnetic order is undecided, since the lowest states are too close to rank with confidence.", "The gap depends on the order: in r²SCAN+rVV10 and on the same k-points, another state, with a net moment of 2.0 μB per formula unit, has a gap that is 0.13 eV narrower."], "on_the_method": {"known_error": "We have no test on magnets or on bands as narrow as its electrons' and holes', whose masses depend strongly on the functional, and whose real carriers often hop as small polarons."}}, "run_times": {"this_property": ["r²SCAN+rVV10 single point with band energies, 5 runs (24 atoms, 72 k-points, spin-polarised): from 7.0 min (bands at 43 k-points) to 13 min (bands at 293 k-points) on 16 vCPUs (Intel Xeon), summing to 46 min.", "BoltzTraP2, band interpolation and Boltzmann transport (24 atoms, 24 bands, 555 irreducible k-points): 7 s on 4 vCPUs (AMD EPYC).", "Together these used 12 vCPU-hours."]}}